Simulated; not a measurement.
{"formula": "Sr3OsN3", "space_group": "Cmcm", "property": "relaxed structure and formation energy", "method": {"name": "r²SCAN", "program": "dft", "known_error": "On compounds other than oxides and halides in our tests, it missed measured formation enthalpies by 0.06 eV per atom and volumes by 1.6% on average. Its competing phases and elements may have used any of our builds. Put on one zero, their energies agreed within 0.13 meV per atom in nine of ten, but about one magnetic run in fifty ended in another state."}, "notes": ["A learned potential took the relaxation's first steps, and DFT finished it. No distortion of lower symmetry was looked for, except any that an order of spins or orbitals brings, so the crystal may be unstable against one.", "The values with spin–orbit coupling rest on a further run, with no atom moved and the spins started along c. All the others leave it out.", "The hull is built from a list of measured and predicted phases of these elements, in the same method. Most of those were relaxed by a learned potential and then loosely by DFT, which in a few left the potential's cell as it was.", "In our tests the cohesive energies of 22 transition metals missed by 0.4 eV per atom on average, and a compound carries its elements' errors in proportion.", "A label such as Sr1 counts that element's sites, in the structure's order.", "The formation energy is relative to fcc Sr (ferromagnetic in r²SCAN, unlike the real metal; the moments lower that metal by about 8 meV per Sr atom), hcp Os and N₂ molecules.", "r²SCAN can give a metal moments that are too large, or that the real one lacks, and can choose the wrong order."], "caution": "Some of these results are doubtful; see the notes after them.", "structure": {"cell": {"a": 8.854, "b": 10.79, "c": 5.38}, "sites": [["Sr", "4c", 0, 0.1073, 0.25], ["Sr", "8g", 0.2074, 0.3821, 0.25], ["Os", "4c", 0, 0.695, 0.25], ["N", "4c", 0, 0.8743, 0.25], ["N", "8g", 0.1952, 0.6281, 0.25]], "relaxed_in": "r²SCAN", "before_relaxation": {"source": "a calculated one from the Alexandria database", "space_group": "Cmcm", "cell": {"a": 8.901, "b": 10.883, "c": 5.412}, "sites": [["Sr", "4c", 0, 0.1069, 0.25], ["Sr", "8g", 0.2082, 0.3822, 0.25], ["Os", "4c", 0, 0.6959, 0.25], ["N", "4c", 0, 0.8738, 0.25], ["N", "8g", 0.1947, 0.6276, 0.25]]}}, "values": {"formation_energy_eV_per_atom": -0.725, "energy_above_hull_meV_per_atom": 10, "cohesive_energy_eV_per_atom": 4.71, "band_gap_eV": 0.0, "states_at_fermi_level_per_eV_per_atom": 0.17, "unenhanced_sommerfeld_coefficient_mJ_per_K2_per_mol_of_atoms": 0.4, "density_g_per_cm3": 6.4, "volume_Å3_per_atom": 18.36, "magnetic_order": "antiferromagnetic", "kind_of_order_is_decided_in_this_method": true, "net_moment_μB_per_formula_unit": 0.0, "formation_energy_with_spin_orbit_eV_per_atom": -0.723, "band_gap_with_spin_orbit_eV": 0.0, "states_at_fermi_level_with_spin_orbit_per_eV_per_atom": 0.16, "dimensions_of_bonding": 3, "is_polar": false, "nearest_neighbours_Å": {"Os–N": 1.87, "Sr–N": 2.51}, "neighbours": {"Sr1": "5 N (1 at 2.51, 2 at 2.70 and 2 at 2.71 Å) [SrN₅ square pyramid]", "Sr2": "5 N at 2.59 to 2.87 Å", "Os": "3 N (2 at 1.87 and 1 at 1.93 Å) [OsN₃ trigonal plane]", "N1": "1 Os at 1.93 Å and 5 Sr (1 at 2.51, 2 at 2.59 and 2 at 2.70 Å)", "N2": "1 Os at 1.87 Å and 5 Sr at 2.66 to 2.87 Å"}, "shortest_distances_of_other_pairs_Å": {"Sr–Os": 3.28, "Sr–Sr": 3.49}, "lowest_mixture_of_other_formulas": [{"formula": "Sr8Os3N9", "space_group": "P2_1/c", "share_of_atoms": 0.476, "formation_energy_eV_per_atom": -0.726, "structure_is_by_analogy": true}, {"formula": "Sr8Os3N8", "space_group": "C2/m", "share_of_atoms": 0.452, "formation_energy_eV_per_atom": -0.714, "structure_is_by_analogy": true}, {"formula": "Sr2N", "space_group": "R-3m", "share_of_atoms": 0.071, "formation_energy_eV_per_atom": -0.683, "structure_is_from": "the Materials Project"}], "energy_above_that_mixture_meV_per_atom": -8}, "notes_on_the_results": {"notes": ["The states at the Fermi level are averaged over about 0.1 eV. Its bands overlap so little that this average may be what gives it most of them, so they and the Sommerfeld coefficient are only rough.", "Through its 5 N, Sr1 shares edges with 8 Sr, and corners with 4 Sr (Sr–N–Sr 77 to 172°) and 5 Os. Through its 5 N, Sr2 shares edges with 7 Sr and 1 Os, and corners with 6 Sr (Sr–N–Sr 77 to 176°) and 3 Os. Through its 3 N, Os shares edges with 2 Sr, and corners with 11 Sr.", "The crystal lies 10 meV per atom above another structure of this formula, one from the Materials Project in space group P6_3/m. That structure has a formation energy of −0.736 eV per atom and 19.9 Å³ per atom, and is listed with 14 atoms in its primitive cell. On its own mesh of k-points, that structure's gap is 0.2 eV in r²SCAN (a full calculation may find another magnetic order, and a gap that differs by about 1 eV).", "It has no gap, as the valence and conduction bands overlap, by at least 0.04 eV.", "With spin–orbit coupling it has no gap, as the valence and conduction bands overlap by at least 0.05 eV. Without it there is none, as they overlap by at least 0.04 eV. The two overlaps come from different k-points, so a change in them needn't all be the coupling's.", "Its bands, in r²SCAN, touch or overlap only slightly, and that functional can close a real gap."]}, "run_times": {"relaxation_and_ground_state": ["The learned potential PET-MAD, first guess at the structure, which DFT may not use (14 atoms): 12 s on 4 vCPUs (AMD EPYC).", "r²SCAN single point, 2 runs (14 atoms): 14 s (192 k-points, light settings) and 28 s (48 k-points, spin-polarised) on 4 vCPUs (Intel Xeon).", "r²SCAN single point, 12 runs (spin-polarised): from 8 s (14 atoms, 192 k-points, light settings) to 58 s (28 atoms, 96 k-points, light settings) on 16 vCPUs, summing to 5.7 min.", "r²SCAN relaxation, 2 runs (14 atoms, 180 k-points, spin-polarised): 23 s (6 steps) and 33 s (5 steps) on 16 vCPUs (Intel Xeon).", "r²SCAN single point with band energies, 3 runs (14 atoms, 360 k-points, spin-polarised): from 43 s (bands at 144 k-points) to 63 s (bands at 29 k-points) on 16 vCPUs (Intel Xeon), summing to 2.5 min.", "r²SCAN single point with density of states (14 atoms, 90 k-points, 720-point k-mesh for the density of states, spin-polarised): 40 s on 16 vCPUs (Intel Xeon).", "r²SCAN+SOC single point with density of states (14 atoms, 90 k-points, 720-point k-mesh for the density of states): 2.3 min on 16 vCPUs (Intel Xeon).", "r²SCAN+SOC single point with band energies (14 atoms, 90 k-points, bands at 11 k-points): 45 s on 16 vCPUs (Intel Xeon).", "Together these used 3.5 vCPU-hours."]}}